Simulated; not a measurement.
{"formula": "ScNiPdSi3", "space_group": "I4/mmm", "property": "orbital make-up of the electronic states", "method": {"name": "r²SCAN, with Löwdin's projections of the states", "program": "our DFT code", "known_error": "In our tests on 61 crystals, our DFT code and VASP agreed within 0.05 eV on a centre and 1 point on a share nine times in ten, but another choice of orbitals often changes a share by 10 to 60% of itself, and typically moves a centre by 0.1 eV, or by 0.3 for an early metal's d and 0.7 for a metal's p."}, "notes": ["Our DFT code projects the states on free atoms' orbitals, made orthogonal by Löwdin's method, and our own script averages over energy, so counts and shares are approximate.", "A shell's centre is the mean energy of the middle 80% of its filled states, over all its element's atoms, and its marks are the means around their 10% and 90% points. Its count includes its share of the bonds, so a formally empty shell has one too.", "Energies are from the Fermi level, and states are counted down to −12 eV, or −17 for Sc 3d and Si 3p. A shell may have gaps between its marks, so its centre is a mean and needn't be a level. Weight in a distant band can pull a mark far out, and the centre too.", "Densities of states are of both spins, and are converged to about 5%, except beside narrow peaks and in dips. Those at the Fermi level are averaged over about 0.1 eV, so beside a steep edge they take in its tail.", "The rest of the states lies in shells that aren't named, such as most elements' outer s, or in no orbital, as between the atoms. Most metals' empty p shells aren't projected on, so their neighbours' counts and shares take in part of that weight.", "The d shell of Sc is wide enough to take in part of the neighbours' states, so its weight in the filled states and at the Fermi level can be too high."], "values": {"filled_shells": {"Sc 3d": {"electrons_per_atom": 1.9, "centre_eV": -2.24, "lower_mark_eV": -6.7, "upper_mark_eV": -0.3}, "Ni 3d": {"electrons_per_atom": 8.9, "centre_eV": -3.1, "lower_mark_eV": -4.7, "upper_mark_eV": -1.5}, "Pd 4d": {"electrons_per_atom": 9.2, "centre_eV": -4.25, "lower_mark_eV": -6.2, "upper_mark_eV": -2.3}, "Si 3p": {"electrons_per_atom": 2.9, "centre_eV": -3.98, "lower_mark_eV": -8.1, "upper_mark_eV": -1.0}}, "states_at_the_fermi_level_per_eV_per_atom": 0.41, "mean_states_per_eV_per_atom_in_ranges_from_the_fermi_level": {"−1.5 to 0 eV": 0.45, "−0.3 to 0 eV": 0.36, "0 to 0.3 eV": 0.4, "0 to 1.5 eV": 0.31}, "shares_at_the_fermi_level_percent": {"Si 3p": 33, "Sc 3d": 28, "Pd 4d": 22, "Ni 3d": 9, "the rest": 8}, "states_at_the_fermi_level_per_eV_per_atom_of_its_element": {"Sc 3d": 0.68, "Ni 3d": 0.23, "Pd 4d": 0.55, "Si 3p": 0.27}}, "structure": {"cell": {"a": 3.853, "c": 24.167}, "sites": [["Sc", "4e", 0, 0, 0.1442], ["Ni", "4e", 0, 0, 0.4042], ["Pd", "4d", 0, 0.5, 0.25], ["Si", "4e", 0, 0, 0.3131], ["Si", "8g", 0, 0.5, 0.0488]], "relaxed_in": "r²SCAN", "starting_structure": "a calculated one, made by putting other elements into a structure from the Materials Project or the Crystallography Open Database and relaxing it with the learned potential PET-OMat"}, "ground_state": {"method": "r²SCAN", "program": "our DFT code", "energy_above_hull_meV_per_atom": 3, "magnetic_order": "none"}, "notes_on_the_results": {"notes": ["Within 1.5 eV of the Fermi level the density of states, per eV and atom and averaged over about 0.1 eV, is highest (0.62) at the lower end of that range. Within 1.5 eV of the Fermi level it is lowest (0.21) at the upper end of that range."]}, "run_times": {"this_property": ["Our DFT code, r²SCAN single point with density of states (12 atoms, 9×9×9 k-mesh, 17×17×17 k-mesh for the density of states): 32 s on 16 vCPUs (AMD EPYC)."]}}